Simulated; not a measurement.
{"formula": "K3B6O10Cl", "space_group": "R3m", "property": "Seebeck coefficient against doping and temperature", "of": {"carriers": "electrons"}, "method": {"name": "Boltzmann equation at a constant relaxation time, on r²SCAN's bands with spin–orbit coupling", "program": "The DFT code and BoltzTraP2 26.3.1", "known_error": "In our only tests with gaps over 1 eV in r²SCAN, on three oxides and TiCoSb, whose gaps reach 2.2 eV, it fell short of all 14 measured coefficients, typically by a third."}, "notes": ["BoltzTraP2 interpolated the bands from 62 k-points that symmetry leaves distinct, and misses further points near the edges by about 1 meV.", "Each mass is that of one parabolic band with as many electrons and the same conductivity or Seebeck coefficient.", "The values without an axis are for grains of all orientations side by side.", "While one sign of carrier conducts, the coefficient depends on how the relaxation time changes with energy, and not on its length. The second set of values has scattering in proportion to the density of states, which in doped crystals missed measurements by more, nearly always falling short, and sometimes had the wrong sign.", "The highest power factor is sought among the dopings of 10¹⁷ to 10²¹ per cm³ that give the coefficient the carriers' own sign, and leave the Fermi level within 0.5 eV of the gap.", "Doping only moves the Fermi level in the static crystal's bands, which is crude at 10²¹ per cm³. Phonon drag and polarons are left out, and whether the crystal can be so doped or so heated isn't calculated.", "The remaining notes are on the crystal's structure and ground state.", "The gap in r²SCAN is typically 20 to 30% too narrow, by our tests."], "caution": "Some of these results are doubtful; see the notes after them.", "structure": {"cell": {"a": 10.073, "c": 8.86}, "sites": [["K", "9b", 0.1538, 0.8462, 0], ["B", "9b", 0.1506, 0.8494, 0.5538], ["B", "9b", 0.246, 0.754, 0.3354], ["O", "3a", 0, 0, 0.6601], ["O", "9b", 0.2228, 0.7772, 0.4925], ["O", "18c", 0.0994, 0.4319, 0.257], ["Cl", "3a", 0, 0, 0.2098]], "relaxed_in": "r²SCAN", "starting_structure": "a measured one from the Crystallography Open Database"}, "values": {"net_doping_per_cm3": [1e+18, 1e+19, 1e+20, 1e+21], "seebeck_coefficient_microvolt_per_K": {"300 K": [-415, -223, -74, null], "600 K": [-505, -309, -132, null], "900 K": [-558, -361, -176, null]}, "seebeck_coefficient_with_scattering_by_density_of_states_microvolt_per_K": {"300 K": [-365, -180, -48, null], "600 K": [-456, -262, -94, null], "900 K": [-508, -312, -131, null]}, "seebeck_coefficient_by_axis_microvolt_per_K": {"a": {"300 K": [-414, -223, -73, null], "600 K": [-504, -308, -132, null], "900 K": [-558, -361, -176, null]}, "c": {"300 K": [-415, -223, -74, null], "600 K": [-505, -309, -132, null], "900 K": [-558, -361, -176, null]}}, "conductivity_over_relaxation_time_1e18_per_ohm_m_s": {"300 K": [0.051, 0.51, 4.9, null], "600 K": [0.05, 0.5, 4.8, null], "900 K": [0.048, 0.48, 4.7, null]}, "conductivity_over_relaxation_time_by_axis_1e18_per_ohm_m_s": {"a": {"300 K": [0.05, 0.5, 4.8, null], "600 K": [0.048, 0.48, 4.7, null], "900 K": [0.047, 0.47, 4.6, null]}, "c": {"300 K": [0.054, 0.54, 5.2, null], "600 K": [0.053, 0.53, 5.1, null], "900 K": [0.051, 0.51, 5.0, null]}}, "fermi_level_above_the_conduction_band_bottom_eV": {"300 K": [-0.06, 0.01, 0.14, null], "600 K": [-0.17, -0.05, 0.12, null], "900 K": [-0.31, -0.13, 0.09, null]}, "conductivity_mass_in_electron_masses": {"300 K": [0.55, 0.55, 0.57, null], "600 K": [0.57, 0.57, 0.58, null], "900 K": [0.58, 0.58, 0.6, null]}, "seebeck_mass_in_electron_masses": {"300 K": [0.54, 0.54, 0.55, null], "600 K": [0.55, 0.55, 0.55, null], "900 K": [0.55, 0.55, 0.56, null]}, "highest_power_factor_over_relaxation_time_1e10_W_per_m_K2_s": {"300 K": 3.1, "600 K": 8.4, "900 K": 15}, "doping_at_that_power_factor_per_cm3": {"300 K": 4e+19, "600 K": 1e+20, "900 K": 2e+20}, "seebeck_coefficient_at_that_power_factor_microvolt_per_K": {"300 K": -131, "600 K": -135, "900 K": -134}, "gap_of_these_bands_eV": 6.09}, "ground_state": {"method": "r²SCAN", "program": "dft", "energy_above_hull_meV_per_atom": 0, "magnetic_order": "none"}, "notes_on_the_results": {"notes": ["The bands have a gap of 6.09 eV, against a gap of 6.11 eV without spin–orbit coupling.", "Within 0.3 eV of their bottom, the conduction bands have minima at Γ (one valley).", "A null Seebeck coefficient at one doping is where the Fermi level would lie over 0.5 eV beyond the gap, which wasn't calculated."]}, "run_times": {"this_property": ["r²SCAN+SOC single point with band energies, 3 runs (20 atoms, 54 k-points): from 14 s (bands at 12 k-points) to 28 s (bands at 46 k-points) on 16 vCPUs (AMD EPYC), summing to 63 s.", "BoltzTraP2, band interpolation and Boltzmann transport (20 atoms, 20 bands, 62 irreducible k-points): 7 s on 4 vCPUs (AMD EPYC).", "BoltzTraP2, band interpolation and search for valleys (20 atoms, 20 bands, 62 irreducible k-points): 4 s on 4 vCPUs (AMD EPYC).", "Together these used 18 vCPU-minutes."]}}